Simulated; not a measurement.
{"formula": "LiCu3TiS4", "space_group": "P-43m", "property": "the gap in a hybrid whose exact exchange follows the crystal's screening at every distance", "method": {"name": "a range-separated dielectric-dependent hybrid, starting from the crystal as relaxed in r²SCAN", "program": "dft", "run_in": "DD-RSH-CAM with spin–orbit coupling", "in_general": "DD-RSH-CAM (Chen et al., 2018, Phys. Rev. Materials 2, 073803) has full exact exchange at short range, and at long range a share 1/ε∞, by r²SCAN. Elements beyond Ni bring spin–orbit coupling, except beside some lanthanides. Zero-point motion is omitted. On 37 semiconductors without O or Cu, at measured cells, its mean error was 0.16 eV, and plain HSE06's 0.22. Many oxides' gaps are 0.5 to 1 eV too wide. The DFT code gives the permittivity, the screening and the levels. Our own scripts fit the range, and find the band edges, taking levels between the k-mesh's points from a like hybrid of shorter range.", "caveats": ["Where a band edge is made of d levels whose shell isn't full, DD-RSH-CAM's gap can be far too wide: by 1 to 3 eV in the monoxides from MnO to NiO (Liu et al., 2020, J. Phys.: Condens. Matter 32, 015502). In our tests it is 0.7 eV too wide in TiO₂, whose shell is empty, and in LiCoO₂, whose cobalt has no moment, it is 6.5 eV where HSE06 gives 4.2. In our tests DD-RSH-CAM gives Cu₂O its measured gap, but makes those of CuCl, CuBr and CuI 0.5 to 0.8 eV too wide."]}, "notes": ["The DFT code calculated the crystal as relaxed in r²SCAN, with no atom moved, and made its orbitals self-consistent in the dielectric-dependent hybrid DD-RSH-CAM. Here its share of exact exchange falls from 100% at short range to 15.7% at long range, and the rest is PBE's. The share is half way down when two electrons are 0.37 Å apart.", "The share at long range is the inverse of the electronic permittivity, which by perturbation theory in r²SCAN is 6.35.", "Where a band edge is made of d levels whose shell isn't full, DD-RSH-CAM's gap can be far too wide: by 1 to 3 eV in the monoxides from MnO to NiO (Liu et al., 2020, J. Phys.: Condens. Matter 32, 015502). In our tests it is 0.7 eV too wide in TiO₂, whose shell is empty, and in LiCoO₂, whose cobalt has no moment, it is 6.5 eV where HSE06 gives 4.2. In our tests DD-RSH-CAM gives Cu₂O its measured gap, but makes those of CuCl, CuBr and CuI 0.5 to 0.8 eV too wide."], "values": {"band_gap_by_DD-RSH-CAM_in_eV": 3.23, "excess_of_the_least_direct_gap_over_the_band_gap_by_DD-RSH-CAM_in_eV": 0.51, "electronic_permittivity_by_r²SCAN": 6.35, "inverse_range_of_the_screening_in_Å⁻¹": 1.28}, "structure": {"cell": {"a": 5.475}, "sites": [["Li", "1a", 0, 0, 0], ["Cu", "3c", 0, 0.5, 0.5], ["Ti", "1b", 0.5, 0.5, 0.5], ["S", "4e", 0.2603, 0.2603, 0.2603]], "relaxed_in": "r²SCAN", "starting_structure": "a calculated one, made by putting other elements into a structure from the Materials Project or the Crystallography Open Database and relaxing it with the learned potential PET-OMat"}, "notes_on_the_results": {"notes": ["The inverse range, μ = 1.28 Å⁻¹, is fitted to the screening, as calculated at 690 wavevectors in the random-phase approximation on r²SCAN's bands.", "Band gap in DD-RSH-CAM, with spin–orbit coupling: 3.23 eV, indirect, from R to X. The least direct gap is 3.74 eV, at a point near k = (0.5, 0.5, 0.18). Without the coupling the band gap is 3.24 eV. Here k is in the reciprocal axes of the conventional cell."]}, "run_times": {"this_calculation": ["r²SCAN DFPT permittivity and Born charges with their ground state (9 atoms, 5×5×5 k-mesh, further k-points of its own for the field's response): 33 s on 4 vCPUs (Intel Xeon).", "RPA@r²SCAN dielectric matrix at one q-point with its ground state (9 atoms, 4 k-points, 684 empty bands, 150 eV screening cutoff): 7 s on 16 vCPUs (AMD EPYC).", "DD-RSH-CAM single point (9 atoms, 54 k-points): 13 s on 16 vCPUs (AMD EPYC).", "DD-RSH-CAM's screened stand-in single point with band energies (9 atoms, 54 k-points, bands at 5 k-points): 34 s on 16 vCPUs (AMD EPYC).", "r²SCAN+SOC single point with band energies (9 atoms, 54 k-points, with a search for the band edges over many further k-points): 10 s on 16 vCPUs (AMD EPYC).", "DD-RSH-CAM+SOC single point (9 atoms, 54 k-points): 2.3 min on 16 vCPUs (AMD EPYC).", "DD-RSH-CAM's screened stand-in+SOC single point with band energies (9 atoms, 54 k-points, bands at 2 k-points): 2.3 min on 16 vCPUs (AMD EPYC).", "Together these used 93 vCPU-minutes."]}}